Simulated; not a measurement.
{"formula": "Lu2TiO5", "space_group": "C2/c", "property": "dielectric response", "method": {"name": "r²SCAN perturbation theory, at 0 K", "program": "dft"}, "notes": ["The indices and the reflectance, at normal incidence, hold well below the gap and above the vibrations, and the polarisability is by Clausius and Mossotti's relation. A single permittivity is a mean over directions, and the single index and the reflectance follow from the mean electronic permittivity. The principal indices are listed lowest first, and the birefringence is their spread.", "Tensors have x along a and y in the plane of a and b, and a Born tensor is that of the atom at its site's listed position, with a row for each direction of the field. An element's sites are numbered in the structure's order.", "The listed frequencies are harmonic, at Γ and transverse, with each degenerate set given once, and a negative one is imaginary. Stability away from Γ wasn't calculated.", "The remaining notes are on the crystal's structure and ground state.", "In a wide-gap oxide of Ti, V, Nb, Ta, Mo or W, the gap in r²SCAN is typically 0 to 15% below the measured edge of absorption, by our tests."], "caution": "Some of these results are doubtful; see the notes after them.", "values": {"static_permittivity": null, "electronic_permittivity": 4.7, "ionic_permittivity": null, "refractive_index": 2.17, "principal_refractive_indices": [2.127, 2.157, 2.22], "birefringence": 0.093, "reflectance_below_the_gap": 0.136, "electronic_polarisability_Å3_per_formula_unit": 13.2, "static_permittivity_tensor": null, "electronic_permittivity_tensor": [[4.64, 0, -0.03], [0, 4.93, 0], [-0.03, 0, 4.54]], "born_charges_e": [{"site": "Lu", "mean": 3.79, "tensor": [[3.89, -0.23, 0.02], [-0.17, 4.02, 0.23], [-0.05, -0.15, 3.47]]}, {"site": "Ti", "mean": 5.76, "tensor": [[5.32, -0.5, -0.09], [0.01, 6.28, -0.08], [0.04, 0.26, 5.68]]}, {"site": "O1", "mean": -2.74, "tensor": [[-2.09, 0, 1.07], [0, -2.61, 0], [1.18, 0, -3.52]]}, {"site": "O2", "mean": -2.65, "tensor": [[-2.12, -0.8, 0.41], [-0.97, -3.3, 0.13], [0.4, 0.35, -2.52]]}, {"site": "O3", "mean": -2.66, "tensor": [[-3.39, 0.02, -0.92], [-0.06, -2.56, -0.44], [-0.97, -0.46, -2.03]]}], "infrared_active_frequencies_cm-1": [-121, 109, 119, 135, 152, 159, 200, 218, 270, 297, 308, 326, 361, 369, 384, 387, 426, 446, 464, 479, 516, 527, 615, 643], "permittivity_that_each_adds": null, "other_optical_frequencies_cm-1": [70, 83, 120, 123, 173, 176, 234, 251, 303, 348, 393, 405, 439, 460, 482, 516, 533, 545, 569, 686, 719], "highest_polar_longitudinal_frequency_cm-1": 735}, "structure": {"cell": {"a": 11.428, "b": 5.192, "c": 7.387, "beta": 113.73}, "sites": [["Lu", "8f", 0.1395, 0.489, 0.2552], ["Ti", "4a", 0, 0, 0], ["O", "4e", 0, 0.169, 0.25], ["O", "8f", 0.0741, 0.3188, 0.9584], ["O", "8f", 0.1704, 0.1501, 0.6405]], "relaxed_in": "r²SCAN", "starting_structure": "a calculated one from the Alexandria database"}, "ground_state": {"method": "r²SCAN", "program": "dft", "energy_above_hull_meV_per_atom": 65, "magnetic_order": "none"}, "notes_on_the_results": {"notes": ["The static permittivity is too unsure to count as a result. A vibration at Γ is imaginary, at 121i cm⁻¹, so in r²SCAN the crystal would distort, unless zero-point motion or heat holds it. The ions' response holds only at a minimum. Moving the atoms along the vibration at 121i cm⁻¹ would lower the space group to Cc. From the electrons and the real vibrations alone, the static permittivity would be 33.4 along b, and from 17.8 to 21.0 in the plane of a and c, with a mean of 24.1. That leaves out a polar vibration that came out imaginary or at zero, so a real crystal's value may be far higher for a field along that vibration's dipole.", "The lowest optical vibration's kinetic energy is 83% Ti and 13% O, and the highest one's 99% O.", "The structure's symmetry forbids piezoelectricity.", "The remaining notes are on the crystal's structure and ground state.", "The crystal lies 65 meV per atom above another structure of this formula, one from the Materials Project in space group Pnma."], "on_the_method": {"known_error": "In our tests against measurements, in r²SCAN, electronic permittivities under 5, in transition metals' compounds, were typically 10% off (4 crystals)."}}, "run_times": {"this_property": ["r²SCAN DFPT Γ-point phonons, permittivity and Born charges with their ground state (16 atoms, 60 k-points, further k-points of its own for the field's response): 51 s on 16 vCPUs (Intel Xeon)."]}}